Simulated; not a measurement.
{"material": "amorphous Al₇₅Hf₂₅ oxide", "nominal_atomic_percent": {"Al": 28.57, "Hf": 9.52, "O": 61.9}, "how_its_cells_were_made": "The learned potential PET-MAD-S 1.6 cooled 6 melts of about 98 atoms (starting temperature 3600 to 4300 K) at 80 to 95 K/ps, with its pressure corrected to DFT's, to 45% of their starting temperature, and then to 300 K in a few ps. VASP, in r²SCAN+rVV10 without spin, then relaxed each glass's atoms and volume at 0 K. Springs kept the hot anions from pairing. So fast a quench leaves more disorder than a real glass has, and the composition may really crystallise or unmix.", "cells": 6, "density": {"method": "The volume that VASP's r²SCAN+rVV10 gave after the learned potential's quench.", "known_error": "It was 4% from the measured density (root mean square) in 45 oxide glasses and dense films.", "g_per_cm3": 5.11}, "thermal_conductivity": {"method": "Calculated by the harmonic theory of Allen and Feldman, in r²SCAN+rVV10 without spin, by our plane-wave PAW DFT code. That relaxed each cell's atoms again at its volume, to 0.003 eV/Å, and found its force constants by perturbation theory, at 500 eV and Γ. They were interpolated to 4×4×4 wavevectors, with the long-ranged forces of the Born charges. A mode's diffusivity sums its couplings to the others by the heat flux, and we gave that sum's delta function a Gaussian's standard deviation of 1.4 to 1.5 meV, which is four spacings of the lower half of the modes. The modes have Bose–Einstein statistics, and the structure is frozen at every temperature. Anharmonicity, the long free paths of sound waves, any electrons' heat and a film's interfaces are left out.", "known_error": "It usually reads low, and it failed its check on films. For about 55 bulk oxide glasses at room temperature, it gave a median 0.8 of the measured value, and 0.65 to 1.1 for eight in ten. About a quarter of those were measured as diffusivities, which we multiplied by our own heat capacities. For 19 oxide and nitride films the median was 0.8 too, but that range was 0.5 to 1.6, and it predicted the changes between one laboratory's films no better than assuming none. In–Zn and In–Ga–Zn oxides read 0.45 to 0.75, and no oxide of Hf or Zr could be checked. Other temperatures are nearly unchecked, and the cold values can be much lower still, as Si₃N₄'s was at 100 K.", "numerical_tests": "In tests on three to fourteen oxide cells each, other k-points, a higher cutoff or HSE06 moved the value at 300 K by under 2%. Twice the atoms moved Al₂O₃'s by 2%, and SiO₂'s by −1 ± 8%. VASP's force constants, with our own sum, agreed within 3% in two cells.", "at_300_k_w_per_m_k": 1.08, "its_standard_error_over_the_cells": 0.01, "by_cell_at_300_k_w_per_m_k": {"1": 1.07, "2": 1.05, "3": 1.08, "4": 1.08, "5": 1.15, "6": 1.06}, "thermal_diffusivity_at_300_k_mm2_per_s": 0.436, "by_temperature_w_per_m_k": {"100 K": 0.409, "150 K": 0.645, "200 K": 0.833, "250 K": 0.976, "300 K": 1.08, "400 K": 1.22, "500 K": 1.3, "600 K": 1.35}}, "minimum_thermal_conductivity": {"method": "Cahill and Pohl's formula, for comparison, with the speeds of sound from Voigt's averages of VASP's r²SCAN+rVV10 elastic constants. For those a learned potential proposed how the ions follow a strain.", "known_error": "For about 75 oxides and nitrides, the value at 300 K was a median 1.0 times the measured one, and 0.7 to 1.6 for eight in ten. Such cells' Young's moduli average about a fifth under the measured ones, so the speeds are probably a tenth low.", "longitudinal_and_transverse_speeds_km_per_s": [6.37, 3.43], "at_300_k_w_per_m_k": 1.2, "at_high_temperature_w_per_m_k": 1.5}, "thermodynamics": {"method": "Our harmonic sums over the same r²SCAN+rVV10 modes of our DFT code, at constant volume.", "known_error": "They weren't checked against measurements. They leave out anharmonicity, expansion, the glass transition and the configurational entropy.", "heat_capacity_j_per_g_k": {"100 K": 0.157, "150 K": 0.262, "200 K": 0.354, "250 K": 0.428, "300 K": 0.486, "400 K": 0.564, "500 K": 0.611, "600 K": 0.641}, "vibrational_entropy_at_300_k_j_per_k_and_mole_of_atoms": 15.1, "zero_point_energy_mev_per_atom": 84.6}, "vibrations": {"method": "Our sums over the same harmonic r²SCAN+rVV10 modes and Allen–Feldman diffusivities of our DFT code, with the cells pooled. A participation ratio is 1 where all atoms share a mode's energy equally.", "known_error": "They weren't checked against measurements. In four cells of various glasses, VASP's wavenumbers agreed within about 5 cm⁻¹ (root mean square). So small a cell describes the lowest band poorly, and overstates a localised mode's participation ratio.", "columns": ["per cent of the modes", "their mean diffusivity in mm²/s", "per cent of the conductivity at 300 K", "their mean participation ratio at Γ", "per cent of the infrared intensity at Γ, by the Born charges of every cell"], "by_wavenumber_per_cm": {"0 to 100": [4.8, 0.695, 11.3, 0.14, 0.7], "100 to 200": [12.2, 0.451, 17.8, 0.3, 2.9], "200 to 300": [14.4, 0.487, 21.1, 0.47, 7.3], "300 to 400": [14.1, 0.469, 18.0, 0.46, 11.7], "400 to 500": [13.2, 0.424, 13.1, 0.43, 13.6], "500 to 600": [12.0, 0.365, 8.7, 0.39, 19.0], "600 to 700": [10.1, 0.296, 4.8, 0.35, 17.1], "700 to 800": [8.9, 0.261, 3.0, 0.27, 16.1], "800 to 900": [7.3, 0.249, 1.8, 0.21, 8.5], "900 to 1000": [2.8, 0.189, 0.4, 0.08, 2.7], "1000 to 1100": [0.2, 0.079, 0.0, 0.02, 0.5]}}, "dielectric_response": {"method": "Perturbation theory in r²SCAN+rVV10 by our DFT code, on a shifted 2×2×2 mesh, with the ions' part from the harmonic modes at Γ. One soft mode can dominate that part in a cell, so these are medians over every cell.", "known_error": "These weren't themselves checked against measurements. In 356 oxide cells both constants were a median 2% above those of a method in VASP, whose static constant erred by about 25% against measured oxides. That one was 1.6 to 1.8 times too high for five of nine films with much La or Zr, and only 0.4 to 0.6 of the four highest measured constants, those of Nb₂O₅, SrTa₂O₆, LaLuO₃ and a bismuth borate.", "electronic_dielectric_constant": 3.22, "static_dielectric_constant": 10.7, "mean_born_charges_e": {"Al": 2.86, "Hf": 4.61, "O": -2.02}}, "run_times": ["r²SCAN+rVV10 relaxation, perturbation theory with a field and Allen–Feldman sums in our DFT code, 6 runs (97 to 100 atoms): 398 to 698 s each on 16 vCPUs (AMD EPYC, Intel Xeon)."]}